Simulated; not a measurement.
{"formula": "C13H13N3OS", "space_group": "P2_1", "property": "effective masses", "method": {"name": "r²SCAN+rVV10 without spin–orbit coupling or phonons, as the bare bands' conductivity masses, averaged over each edge's carriers at 300 K", "program": "The DFT code and BoltzTraP2 26.3.1"}, "notes": ["A carrier's mass is the harmonic mean over directions.", "The distance to the next band is the least at one k-point, among the states within 0.1 eV of the edge.", "A density-of-states mass gives the effective density of states at 300 K, and can lie under the conductivity mass where a band isn't parabolic.", "Coordinates of k are in the reciprocal axes of the conventional cell.", "The remaining notes are on the crystal's structure and ground state.", "In a crystal of molecules, the gap in r²SCAN+rVV10 was typically 35 to 45% narrower than by G₀W₀ in our tests."], "caution": "Some of these results are doubtful; see the notes after them.", "values": {"electron_mass_mₑ": 17, "electron_masses_by_direction_mₑ": {"along b": 10, "at 11° from [101]": 22, "at 11° from [10−1]": 30}, "electron_density_of_states_mass_mₑ": 14, "effective_density_of_conduction_states_at_300_K_per_cm3": 1.4e+21, "conduction_bottom_at": "near k = (0.5, 0.33, 0)", "distance_to_the_next_conduction_band_eV": 0.0, "hole_mass_mₑ": 5.4, "hole_masses_by_direction_mₑ": {"at 12° from a": 4.2, "along b": 5.0, "at 12° from the normal to the ab plane": 8.8}, "hole_density_of_states_mass_mₑ": 5.3, "effective_density_of_valence_states_at_300_K_per_cm3": 3e+20, "valence_top_at": "near k = (0.09, 0, −0.22)", "distance_to_the_next_valence_band_eV": 0.04}, "structure": {"cell": {"a": 7.862, "b": 6.473, "c": 11.739, "beta": 102.89}, "sites": [["C", "2a", 0.0656, 0.0251, 0.1016], ["C", "2a", 0.1486, 0.676, 0.6179], ["C", "2a", 0.1588, 0.6866, 0.5023], ["C", "2a", 0.2043, 0.7102, 0.2581], ["C", "2a", 0.2073, 0.5, 0.6856], ["C", "2a", 0.2301, 0.5224, 0.4486], ["C", "2a", 0.2575, 0.5323, 0.3316], ["C", "2a", 0.271, 0.3342, 0.6349], ["C", "2a", 0.2775, 0.8942, 0.9906], ["C", "2a", 0.284, 0.3416, 0.5171], ["C", "2a", 0.3366, 0.3631, 0.2889], ["C", "2a", 0.3559, 0.1732, 0.4672], ["C", "2a", 0.3813, 0.1831, 0.356], ["H", "2a", 0.097, 1.0942, 0.1884], ["H", "2a", 0.0562, 0.4378, 0.9103], ["H", "2a", 0.054, 0.1459, 0.0364], ["H", "2a", 0.0976, 0.8064, 0.6578], ["H", "2a", 0.1141, 0.8262, 0.4541], ["H", "2a", 0.1147, 0.8206, 0.2828], ["H", "2a", 0.2046, 0.4964, 0.7774], ["H", "2a", 0.315, 0.1959, 0.6853], ["H", "2a", 0.3349, 0.5026, 0.1477], ["H", "2a", 0.3939, 0.0361, 0.52], ["H", "2a", 0.4409, 0.0573, 0.3181], ["H", "2a", 0.4837, 0.7036, 0.0643], ["H", "2a", 0.4675, 0.7764, 0.921], ["O", "2a", 0.3694, 0.3622, 0.1814], ["N", "2a", 0.2054, 0.8881, 0.0867], ["N", "2a", 0.2612, 0.7314, 0.1632], ["N", "2a", 0.4099, 0.7637, 0.9897], ["S", "2a", 0.2022, 0.0511, 0.876]], "relaxed_in": "r²SCAN+rVV10", "starting_structure": "a measured one from the Crystallography Open Database"}, "ground_state": {"method": "r²SCAN+rVV10", "program": "dft", "energy_above_hull_meV_per_atom": 211, "magnetic_order": "none"}, "notes_on_the_results": {"notes": ["HSE06 puts the valence top at Γ, so the holes' masses may differ from these.", "A check of the slopes at some points suggests that the interpolation makes the electrons about 7% too light.", "The remaining notes are on the crystal's structure and ground state.", "Its volume ends 6% smaller than in the measured structure from which it began. The calculation leaves out thermal and zero-point expansion."], "on_the_method": {"known_error": "We have no test on crystals of molecules or on bands as narrow as its electrons' and holes', whose masses depend strongly on the functional, and whose real carriers often hop as small polarons."}}, "run_times": {"this_property": ["r²SCAN+rVV10 single point with band energies, 6 runs (62 atoms, 18 k-points): from 16 s (bands at 2 k-points) to 2.1 min (bands at 320 k-points) on 16 vCPUs (Intel Xeon), summing to 7.2 min.", "BoltzTraP2, band interpolation and Boltzmann transport (62 atoms, 6 bands, 363 irreducible k-points): 4 s on 4 vCPUs (AMD EPYC).", "Together these used 1.9 vCPU-hours."]}}